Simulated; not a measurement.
{"formula": "MnIn2GaO6", "space_group": "P1", "property": "electric field gradients and quadrupole couplings", "method": {"name": "r²SCAN+U (U = 1.7 eV on Mn)", "program": "dft", "known_error": "In our tests on 74 crystals, none a known magnet or with a U, 83 quadrupole couplings lay typically 10% from the measured ones, but small ones can be far off, and in four salts with nearly degenerate d orbitals Fe's Mössbauer splittings were mostly 1.6 to 3 times too large."}, "notes": ["The gradients are for atoms at rest. Vzz is the tensor's principal value of largest size. A coupling is the size of eQVzz/h, for the isotope's tabulated quadrupole moment Q (Stone, IAEA, INDC(NDS)-0833, 2021). A site's number counts its element's sites in the structure's order.", "Spin–orbit coupling is left out, which can move the gradients at and beside In. In our tests it moved some heavy elements' by next to nothing, and Bi's in Bi₂Se₃ by over half.", "The gradients are those of the magnetic state, whose order, uneven filling of the orbitals or slight distortion can give a site a gradient or an asymmetry that the structure's symmetry forbids. Where it makes a site's atoms differ, the largest is given. An NQR line leaves out the hyperfine field of that order, which would split it.", "The remaining notes are on the crystal's structure and ground state.", "In our tests on oxides, the gap in r²SCAN with a U missed measured ones by 0.5 eV on average, and was about as often too wide as too narrow.", "r²SCAN+U can choose the wrong magnetic order, or give one to a crystal that really has none."], "caution": "The crystal's structure or ground state is in some doubt; see the notes after the results.", "values": {"sites": {"Mn": {"Vzz_1e21_V_per_m2": -3.8, "asymmetry": 0.2, "isotope": "55Mn", "quadrupole_coupling_size_MHz": 30.3, "highest_NQR_line_MHz": 9.03}, "In1": {"Vzz_1e21_V_per_m2": 8.85, "asymmetry": 0.13, "isotope": "115In", "quadrupole_coupling_size_MHz": 165, "highest_NQR_line_MHz": 27.5}, "In2": {"Vzz_1e21_V_per_m2": 8.08, "asymmetry": 0.55, "isotope": "115In", "quadrupole_coupling_size_MHz": 151, "highest_NQR_line_MHz": 24.5}, "Ga": {"Vzz_1e21_V_per_m2": -6.32, "asymmetry": 0.26, "Vzz_axis": "towards a neighbouring O", "isotope": "69Ga", "quadrupole_coupling_size_MHz": 26.1, "highest_NQR_line_MHz": 13.2}, "O1": {"Vzz_1e21_V_per_m2": -5.83, "asymmetry": 0.6, "isotope": "17O", "quadrupole_coupling_size_MHz": 3.61, "highest_NQR_line_MHz": 1.02}, "O2": {"Vzz_1e21_V_per_m2": -5.19, "asymmetry": 0.63, "isotope": "17O", "quadrupole_coupling_size_MHz": 3.21, "highest_NQR_line_MHz": 0.902}, "O3": {"Vzz_1e21_V_per_m2": -6.03, "asymmetry": 0.68, "isotope": "17O", "quadrupole_coupling_size_MHz": 3.73, "highest_NQR_line_MHz": 1.04}, "O4": {"Vzz_1e21_V_per_m2": -4.66, "asymmetry": 0.1, "isotope": "17O", "quadrupole_coupling_size_MHz": 2.88, "highest_NQR_line_MHz": 0.863}, "O5": {"Vzz_1e21_V_per_m2": -4.14, "asymmetry": 0.76, "isotope": "17O", "quadrupole_coupling_size_MHz": 2.56, "highest_NQR_line_MHz": 0.705}, "O6": {"Vzz_1e21_V_per_m2": -4.62, "asymmetry": 0.77, "isotope": "17O", "quadrupole_coupling_size_MHz": 2.86, "highest_NQR_line_MHz": 0.786}}}, "structure": {"cell": {"a": 5.204, "b": 5.278, "c": 5.481, "alpha": 62.02, "beta": 89.69, "gamma": 61.61}, "sites": [["Mn", "1a", 0, 0, 0], ["In", "1a", 0.2127, 0.5654, 0.6409], ["In", "1a", 0.7158, 0.563, 0.1394], ["Ga", "1a", 0.4979, 0.9966, 0.4933], ["O", "1a", 0.1308, 0.0841, 0.2827], ["O", "1a", 0.2781, 0.0815, 0.7964], ["O", "1a", 0.402, 0.4488, 0.3183], ["O", "1a", 0.6161, 0.5213, 0.776], ["O", "1a", 0.7864, 0.837, 0.2881], ["O", "1a", 0.8882, 0.8326, 0.8006]], "relaxed_in": "r²SCAN+U (U = 1.7 eV on Mn)", "starting_structure": "a calculated one from the Alexandria database"}, "ground_state": {"method": "r²SCAN+U", "program": "dft", "energy_above_hull_meV_per_atom": 57, "magnetic_order": "antiferromagnetic", "kind_of_order_is_decided_in_this_method": false}, "notes_on_the_results": {"notes": ["By Löwdin's projections, Ga's p orbital along the axis of Vzz holds 0.44 electrons, and the two across it 0.43 each on average. These counts move charge from anions to cations, so they compare only between sites with like neighbours, and to about 0.03 electron. In our tests an imbalance of under 0.2 electron followed the gradient poorly.", "The remaining notes are on the crystal's structure and ground state.", "The magnetic order is undecided, since the lowest states are too close to rank with confidence.", "The gap depends on the order: in r²SCAN+U and on the same k-points, another state, with a net moment of 4.0 μB per formula unit, has a gap that is 0.30 eV narrower.", "The electrons with a U may settle in several states, and this is the lowest that a search found in this cell."]}, "run_times": {"this_property": ["r²SCAN+U single point with electric field gradients (20 atoms, 196 k-points, spin-polarised): 70 s on 16 vCPUs (AMD EPYC).", "r²SCAN+U single point (20 atoms, 196 k-points, spin-polarised): 90 s on 16 vCPUs (AMD EPYC).", "Together these used 43 vCPU-minutes."]}}